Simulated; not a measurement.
{"property": "core-level binding energies and their shifts (XPS)", "surface": "Si(111), with one H on each top Si atom", "species": "H2O2 (hydrogen peroxide), after a reaction on the surface. It is split into 2 × OH (bonded to the surface's Si). Within the adsorbate 1 O–O bond opened. Within the slab 1 Si–Si and 1 Si–H bonds opened and 1 Si–H bond formed.", "structure_from": "r²SCAN+rVV10 in our DFT code relaxed it, after a search with a learned potential. That search was for the whole adsorbate and met this product on the way, so other products may lie lower, and the barrier to it wasn't calculated. In that functional it lies at -4.33 eV from the clean slab and the free adsorbate.", "series": ["Core levels of the products of the adsorption of oxidants on Si(111), with one H on each top Si atom, changing the oxidant", "Core levels of the products of the adsorption of H2O2 on H-ended Si, changing the face", "Core levels of the products of the adsorption of H2O2 on Si(111), changing how the surface is ended"], "slab": "The slab was cut from the bulk crystal, with 3 bilayers and an H-capped back. The lowest bilayer and its H are held. Here its cell has 54 Si, 20 H and 2 O in all, on 1.15 nm², which makes 0.87 of the added species per nm².", "definition": "A binding energy is the energy that takes one electron out of that atom's core shell, with the other electrons relaxed and the nuclei held, as in the main line of an X-ray photoelectron spectrum (XPS). It counts from the clean face's vacuum level, with the substrate's own lines held where they are on the clean face, as spectra are aligned in practice. A measured spectrum counts from the sample's Fermi level, and so lies several eV lower, so it's the distances between the lines here, the substrate's included, that compare with one. A shift is this line less the other, so that a positive one is a higher binding energy. Its initial-state part is the change in the depth of the shell's Kohn–Sham level without a hole, and its final-state part is the rest, which is negative where the hole is better screened. Satellites, multiplets and vibrations are left out.", "method": "Plane-wave PAW DFT in VASP 6.6.1, in r²SCAN, HSE06 and PBEsol, all on that one structure, with a cutoff of 450 eV, real-space projectors, Gaussian smearing of 0.05 eV, a shifted 2×2 mesh, and the Coulomb kernel cut off across the vacuum. The PAW files are Si_GW, H and O. Each energy is the difference of two self-consistent total energies, with and without the hole (ΔSCF). The hole is spherical and has no spin, and the rest of the core is frozen. The runs have no spin. The electron leaves the slab. Our own classical correction turns the thin slab, with a hole in every cell, into a thick solid with one hole. It treats the hole as a charge in a layered dielectric (after Komsa and Pasquarello, Phys. Rev. Lett. 110, 095505, 2013), whose permittivity is the slab's own answer to a field in r²SCAN. With a hole the bands' fillings are held, with few or no empty bands, so VASP's warnings of too few bands and of their order are expected. The energy is minimised until a step gains under 3 meV, or for at most 16 steps (twice, if those still gain over 30), in PBEsol from the ground state's orbitals, and then in each other functional from the last one's. That aims at the state which grows out of the ground state, though where the hole pulls an empty level down, electrons can drift into it. HSE06 took one point of that mesh, plus r²SCAN's change from there to the whole mesh. Charges are Bader's, from critic2, and count the hole's own. They're only a rough guide to a shift, since a hole makes its atom's basin swell, and the border between two atoms of one element moves easily. So a species' gain of Bader electrons overstates what the hole draws from the slab, most of all where its atom is bonded to the surface. A bond here is a distance within about 0.4 Å of the sum of two covalent radii.", "scale": "The calculation gives only differences, so each functional is made to match one measured line of each element, which no shift depends on: O 1s at 539.9 eV in H2O gas (as given by Ozaki et al., 2016); Si 2p3/2 at 107.1 eV in SiH4 gas (our estimate from the 107.3 eV that Ozaki et al., 2016 give for Si 2p, which we take for the doublet's centre).", "known_errors": "Our lab check was on bare and ended faces of Si, Ge, diamond and SiC, small organic molecules on Si and Ge, and bare III–V faces. r²SCAN missed 31 measured shifts between two lines of one element in one sample by 0.12 eV on average, or 25% of their mean size (HSE06 by 0.12 eV and PBEsol by 0.14 eV), and by 0.6 at most, and had the right sign in 24 of the 25 of 0.2 eV or more. It missed 6 distances between lines of unlike elements by 0.17 eV on average, or 0.06% (HSE06 by 0.16 eV and PBEsol by 0.24 eV), and by 0.3 at most. In a change of those from one species or surface to another it missed by 0.23 eV, or 25% of the changes' mean size. That met our own marks. On the molecules by which we chose the PAW files, r²SCAN's shifts differed on average from those of all-electron PySCF, whose whole core relaxes, by 0.03 eV for O (2%; 8 molecules; 0.05 eV in the final-state part alone) and 0.18 eV for Si (7%; 6 molecules; 0.11 eV in the final-state part alone). In tests on a few insulators and semiconductors, a line moved by 0.03 eV on average and 0.16 at most with the holes twice as far apart, at the same coverage (21 holes, in PBEsol); by 0.03 eV on average and 0.10 at most with a thicker slab (9 holes, in PBEsol); by 0.01 eV on average and 0.08 at most with a finer k-mesh (15 holes, in PBEsol); by 0.03 eV on average and 0.13 at most with a cutoff of 600 eV and exact projectors (9 holes, in r²SCAN). No shift of a surface species from a free molecule was checked against measurements, and such a one also has the error of the face's vacuum level. The lines are for this coverage, and include the field of the species in the other cells. In three PBEsol tests outside metals, a quarter of the coverage moved a line by 0.14 to 0.37 eV, or 14 to 27% of the species' change to the vacuum level. A line also depends on its structure: bonds 0.02 Å shorter moved one molecule's Hf 4f by 0.22 eV.", "substrate": {"about": "Its own lines are of a hole on one atom near the clean slab's middle, which is only 4 Å under its outermost atoms, moved by their initial-state shifts to the mean of that element's atoms there.", "binding_energy_eV": {"Si 2p3/2": {"r²SCAN": 103.99, "HSE06": 104.06, "PBEsol": 104.13}}, "electronic_permittivity_in_the_slab's_middle_in_r²SCAN": 10.5, "change_of_the_vacuum_level_from_the_clean_face's_in_r²SCAN_eV": -0.04}, "lines": [{"line": "O 1s", "atom": "O1", "which_is": "O in OH, bonded to H, and to Si of the surface", "atoms_like_it_with_itself": 2, "bond_lengths_ang": {"H": [0.96], "surface Si": [1.66]}, "height_over_the_clean_face's_outermost_heavy_atom_ang": 1.8, "binding_energy_eV": {"r²SCAN": 536.64, "HSE06": 536.57, "PBEsol": 536.66}, "shifts": [{"from": "free H2O2's O bonded to H and O", "eV": {"r²SCAN": -4.24, "HSE06": -4.33, "PBEsol": -4.31}, "initial-state_part_in_r²SCAN_eV": -1.57, "final-state_part_in_r²SCAN_eV": -2.67}], "in_r²SCAN": {"bader_charge_without_and_with_the_hole_e": [-1.44, -0.9], "species'_gain_of_bader_electrons_with_the_hole": 0.21, "range_of_the_like_atoms'_initial-state_shifts_from_this_one_eV": [0.0, 0.25], "correction_for_the_hole's_images_already_included_eV": 2.59}}, {"line": "Si 2p3/2", "atom": "Si2", "which_is": "surface Si bonded to 2 Si, and to 2 O of the species", "atoms_like_it_with_itself": 1, "bond_lengths_ang": {"Si": [2.38, 2.38], "species O": [1.65, 1.66]}, "height_over_the_clean_face's_outermost_heavy_atom_ang": 0.7, "binding_energy_eV": {"r²SCAN": 105.53, "HSE06": 105.59, "PBEsol": 105.5}, "shifts": [{"from": "the substrate's own line", "eV": {"r²SCAN": 1.54, "HSE06": 1.53, "PBEsol": 1.37}, "initial-state_part_in_r²SCAN_eV": 0.82, "final-state_part_in_r²SCAN_eV": 0.72}], "in_r²SCAN": {"bader_charge_without_and_with_the_hole_e": [1.72, 0.94], "correction_for_the_hole's_images_already_included_eV": 2.37}}, {"line": "Si 2p3/2", "atom": "Si3", "which_is": "surface Si bonded to H and 3 Si", "atoms_like_it_with_itself": 1, "bond_lengths_ang": {"H": [1.5], "Si": [2.3, 2.33, 2.33]}, "height_over_the_clean_face's_outermost_heavy_atom_ang": -1.0, "binding_energy_eV": {"r²SCAN": 104.06, "HSE06": 104.12, "PBEsol": 104.16}, "shifts": [{"from": "the substrate's own line", "eV": {"r²SCAN": 0.06, "HSE06": 0.06, "PBEsol": 0.03}, "initial-state_part_in_r²SCAN_eV": -0.15, "final-state_part_in_r²SCAN_eV": 0.21}], "in_r²SCAN": {"bader_charge_without_and_with_the_hole_e": [0.4, -0.89], "correction_for_the_hole's_images_already_included_eV": 2.26}}], "agreement_of_the_functionals": {"shifts_whose_sign_they_agree_on": 2, "shifts_whose_sign_they_disagree_on": 0, "other_shifts_within_0.1_eV_of_zero_in_one_or_more": 1, "their_mean_span": "0.10 eV, or 5% of the shifts' mean size"}, "clean_face's_top_atoms'_binding_energies_in_r²SCAN_eV": ["Si bonded to H and 3 Si, 0.0 Å deep: 104.18", "Si bonded to 4 Si, 0.8 Å deep: 104.00"], "structure": {"about": "In Å, with z along the outward normal. The atoms with lines are numbered, and the rest of the species and the slab's nearest atoms follow.", "cell_ang": [[11.531, 0.0, 0.0], [-5.766, 9.986, 0.0], [0.0, 0.0, 22.0]], "atoms": ["O1 0.00 0.00 0.00", "Si2 -1.03 0.70 -1.10", "Si3 -3.62 2.17 -2.73", "O -2.06 1.41 -0.02", "H -0.01 0.41 0.87", "H -2.67 2.09 -0.30", "H -2.34 1.43 -2.51", "Si -3.58 2.16 -5.03", "H -3.53 4.23 -0.34", "Si -5.41 1.00 -1.81", "Si -3.49 4.32 -1.83", "Si -1.54 -1.22 -2.41", "Si 0.37 2.10 -2.43", "H 0.42 -2.57 -0.27", "H 2.48 1.06 -0.27", "H -5.36 1.08 -0.32", "Si 0.38 -2.41 -1.75", "Si 2.35 1.01 -1.76", "Si 2.27 -1.22 -2.50"]}, "run_times": ["the ground state of a slab in VASP, in PBEsol and then r²SCAN, with its answer to a field (76 atoms): 328 s on 16 vCPUs (Intel Xeon).", "the ground state of a slab in VASP, in PBEsol and then r²SCAN and then HSE06 (76 atoms): 538 s on 16 vCPUs (AMD EPYC).", "a core hole of a slab in VASP, in PBEsol and then r²SCAN, 3 runs (76 atoms): 170 to 259 s each on 16 vCPUs (AMD EPYC, Intel Xeon).", "a core hole of a slab in VASP, in PBEsol and then r²SCAN and then HSE06, 3 runs (76 atoms): 297 to 417 s each on 16 vCPUs (AMD EPYC)."]}